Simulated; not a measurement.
{"formula": "CuIrO4", "space_group": "I4_1md", "property": "relaxed structure and formation energy", "method": {"name": "r²SCAN", "program": "our DFT code", "known_error": "On oxides and halides in our tests, it missed measured formation enthalpies by 0.07 eV per atom and volumes by 1% on average. Its competing phases and elements may have used one too. Put on one zero, their energies agreed within 0.13 meV per atom in nine of ten, but about one magnetic run in fifty ended in another state."}, "notes": ["A learned potential took the relaxation's first steps, and DFT finished it. No distortion of lower symmetry was looked for, except any that an order of spins or orbitals brings, so the crystal may be unstable against one.", "The values with spin–orbit coupling rest on a further run, with no atom moved and the spins started along c. All the others leave it out. In our tests on six compounds, our DFT code and VASP differed by 0.01 eV per atom on average in the coupling's effect on the formation energy.", "The hull is built from a list of measured and predicted phases of these elements, in the same method. Most of those were relaxed by a learned potential and then loosely by DFT, which in a few left the potential's cell as it was.", "In our tests the cohesive energies of 22 transition metals missed by 0.4 eV per atom on average, and a compound carries its elements' errors in proportion.", "The states at the Fermi level are averaged over about 0.1 eV.", "A label such as O1 counts that element's sites, in the structure's order.", "The formation energy is relative to fcc Cu, fcc Ir and O₂ molecules.", "Our list of phases has no other structure of this formula, so none was compared.", "r²SCAN binds monovalent Cu in oxides too weakly against divalent Cu and the metal, by about 0.1 eV for each Cu atom in our test against measurement. So it makes Cu₂O unstable against CuO and Cu, though the real one is stable.", "Without a U, r²SCAN can turn an insulating oxide or halide with moments into a metal.", "The magnetic orders were compared without spin–orbit coupling, which is strong on Ir, and can change which is lowest.", "r²SCAN can give a metal moments that are too large, or that the real one lacks, and can choose the wrong order."], "values": {"formation_energy_eV_per_atom": -0.75, "energy_above_hull_meV_per_atom": 11, "cohesive_energy_eV_per_atom": 4.48, "band_gap_eV": 0.0, "states_at_fermi_level_per_eV_per_atom": 0.24, "unenhanced_sommerfeld_coefficient_mJ_per_K2_per_mol_of_atoms": 0.56, "density_g_per_cm3": 8.71, "volume_Å3_per_atom": 10.16, "magnetic_order": "antiferromagnetic", "kind_of_order_is_decided_in_this_method": true, "net_moment_μB_per_formula_unit": 0.0, "formation_energy_with_spin_orbit_eV_per_atom": -0.766, "band_gap_with_spin_orbit_eV": 0.0, "states_at_fermi_level_with_spin_orbit_per_eV_per_atom": 0.32, "dimensions_of_bonding": 3, "is_polar": true, "nearest_neighbours_Å": {"Ir–O": 1.91, "Cu–O": 1.92}, "neighbours": {"Cu": "6 O (2 at 1.92, 2 at 1.93 and 2 at 2.04 Å) [CuO₆ octahedron, angles 75 to 103°]", "Ir": "6 O (2 at 1.91, 2 at 1.93 and 2 at 1.96 Å) [IrO₆ octahedron, angles 78 to 101°]", "O1": "2 Ir at 1.91 and 1.96 Å and 1 Cu at 2.04 Å", "O2": "2 Cu at 1.92 and 1.93 Å and 1 Ir at 1.93 Å"}, "shortest_distances_of_other_pairs_Å": {"Cu–Ir": 2.99, "Cu–Cu": 3.51, "Ir–Ir": 3.51}, "lowest_mixture_of_other_formulas": [{"formula": "CuIr2O6", "space_group": "P4_2/mnm", "share_of_atoms": 0.75, "formation_energy_eV_per_atom": -0.84, "structure_is_by_analogy": true}, {"formula": "Cu3O4", "space_group": "P2_1/c", "share_of_atoms": 0.194, "formation_energy_eV_per_atom": -0.668, "structure_is_by_analogy": true}, {"formula": "O2", "space_group": "C2/m", "share_of_atoms": 0.056, "formation_energy_eV_per_atom": -0.028, "structure_is_from": "the Materials Project"}], "energy_above_that_mixture_meV_per_atom": 11}, "structure": {"cell": {"a": 6.303, "c": 6.137}, "sites": [["Cu", "4a", 0, 0, 0], ["Ir", "4a", 0, 0, 0.4867], ["O", "8b", 0, 0.1964, 0.7351], ["O", "8b", 0, 0.1948, 0.2436]], "relaxed_in": "r²SCAN", "before_relaxation": {"source": "a calculated one from the Alexandria database", "space_group": "I4_1md", "cell": {"a": 6.33, "c": 6.325}, "sites": [["Cu", "4a", 0, 0, 0], ["Ir", "4a", 0, 0, 0.4823], ["O", "8b", 0, 0.1963, 0.7265], ["O", "8b", 0, 0.1988, 0.2465]]}}, "notes_on_the_results": {"notes": ["The relaxed crystal is itself among the listed phases, one from Alexandria.", "It has no gap, as the valence and conduction bands overlap, by at least 0.29 eV.", "With spin–orbit coupling it has no gap, as the valence and conduction bands overlap by at least 0.39 eV. Without it there is none, as they overlap by at least 0.29 eV. The two overlaps come from different k-points, so a change in them needn't all be the coupling's."]}, "run_times": {"relaxation_and_ground_state": ["The learned potential PET-MAD, first guess at the structure, which DFT may not use (12 atoms): 16 s on 4 vCPUs (AMD EPYC).", "Our DFT code, r²SCAN single point, 10 runs (12 atoms): from 11 s (192 k-points, light settings) to 52 s (192 k-points, spin-polarised, light settings) on 4 vCPUs (AMD EPYC), summing to 4.3 min.", "Our DFT code, r²SCAN single point, 6 runs (spin-polarised): from 15 s to 34 s (both of those: 24 atoms, 96 k-points, light settings) on 16 vCPUs (AMD EPYC), summing to 2.2 min.", "Our DFT code, r²SCAN relaxation, 2 runs (12 atoms, 7×7×7 k-mesh, spin-polarised): 19 s (6 steps) and 28 s (7 steps) on 16 vCPUs (AMD EPYC).", "Our DFT code, r²SCAN single point with band energies, 4 runs (12 atoms, 9×9×9 k-mesh, spin-polarised): from 24 s (bands at 56 k-points) to 52 s (bands at 517 k-points) on 16 vCPUs (AMD EPYC), summing to 2.6 min.", "Our DFT code, r²SCAN single point with density of states (12 atoms, 192 k-points, 1,536-point k-mesh for the density of states, spin-polarised): 30 s on 16 vCPUs (AMD EPYC).", "Our DFT code, r²SCAN+SOC single point with density of states (12 atoms, 192 k-points, 1,536-point k-mesh for the density of states): 2.4 min on 16 vCPUs (AMD EPYC).", "Our DFT code, r²SCAN+SOC single point with band energies (12 atoms, 192 k-points, bands at 17 k-points): 66 s on 16 vCPUs (AMD EPYC).", "Together these used 2.9 vCPU-hours."]}}